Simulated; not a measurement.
{"formula": "HgGaAlS4", "space_group": "I-4", "property": "effective masses", "method": {"name": "r²SCAN without spin–orbit coupling or phonons, as the bare bands' conductivity masses, averaged over each edge's carriers at 300 K", "program": "The DFT code and BoltzTraP2 26.3.1", "known_error": "In our tests against HSE06 with spin–orbit coupling, r²SCAN's mean masses were 8% off for the electrons of 12 semiconductors and 13% off for the holes of nine, which were mostly too light."}, "notes": ["A carrier's mass is the harmonic mean over directions.", "The distance to the next band is the least at one k-point, among the states within 0.1 eV of the edge.", "Spin–orbit coupling on its heavy atoms can change the masses markedly.", "Spin–orbit coupling splits a degenerate valence top, and can make the holes' density-of-states mass lighter.", "The remaining notes are on the crystal's structure and ground state.", "The gap in r²SCAN is typically 20 to 30% too narrow, by our tests."], "values": {"electron_mass_mₑ": 0.25, "electron_masses_by_direction_mₑ": {"in the ab plane": 0.21, "along c": 0.34}, "electron_density_of_states_mass_mₑ": 0.24, "effective_density_of_conduction_states_at_300_K_per_cm3": 3e+18, "conduction_bottom_at": "Γ", "distance_to_the_next_conduction_band_eV": 1.86, "hole_mass_mₑ": 1.8, "hole_masses_by_direction_mₑ": {"in the ab plane": 2.0, "along c": 1.6}, "hole_density_of_states_mass_mₑ": 6.0, "effective_density_of_valence_states_at_300_K_per_cm3": 3.7e+20, "valence_top_at": "Γ", "distance_to_the_next_valence_band_eV": 0.0}, "structure": {"cell": {"a": 5.591, "c": 10.209}, "sites": [["Hg", "2a", 0, 0, 0], ["Ga", "2b", 0, 0, 0.5], ["Al", "2c", 0, 0.5, 0.25], ["S", "8g", 0.2237, 0.2333, 0.3629]], "relaxed_in": "r²SCAN", "starting_structure": "a calculated one from the Open Quantum Materials Database"}, "ground_state": {"method": "r²SCAN", "program": "dft", "energy_above_hull_meV_per_atom": 1, "magnetic_order": "none"}, "notes_on_the_results": {"notes": ["Two bands meet at the valence top, to within 5 meV."]}, "run_times": {"this_property": ["r²SCAN single point with band energies, 2 runs (7 atoms, 4×4×4 k-mesh): 16 s (bands at 67 k-points) and 16 s (bands at 107 k-points) on 4 vCPUs (Intel Xeon).", "r²SCAN single point with band energies, 4 runs (7 atoms, 4×4×4 k-mesh): from 7 s (bands at 262 k-points) to 14 s (bands at 320 k-points) on 16 vCPUs, summing to 42 s.", "BoltzTraP2, band interpolation and Boltzmann transport (7 atoms, 4 bands, 695 irreducible k-points): 43 s on 4 vCPUs (AMD EPYC).", "Together these used 16 vCPU-minutes."]}}